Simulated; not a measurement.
{"formula": "Ca2InN", "space_group": "Cmcm", "property": "core-level shift in X-ray photoemission", "of": {"line": "In 3d", "reference": "indium, in space group 139"}, "method": {"name": "r²SCAN without spin–orbit coupling, with a core electron lifted to the Fermi level on one atom in a supercell of 48 atoms, and the valence electrons relaxed (ΔSCF). Our own script subtracts the reference crystal's result", "program": "VASP 6.6.1", "known_error": "In our tests on 43 lines of metals it missed the measured shifts by 0.3 eV on average, and Pd's and Pt's in intermetallics were about 0.6 too high."}, "notes": ["A positive shift is a higher binding energy than the reference's. The initial-state part is from the level's depth in the ground state, and the screening part is positive where the hole is screened less well than in the reference. Satellites, vibrations and surfaces are left out.", "The level's depth is from the crystal's own cell, and the screening part from two runs of the supercell with the same settings, with the hole and without. There the hole's atom is a species of its own, and the others may have softer PAW files.", "The reference was calculated at its measured structure."], "values": {"binding_energy_from_the_fermi_level_eV": 443.39, "binding_energy_shift_eV": -0.51, "initial_state_part_eV": -0.39, "screening_part_eV": -0.13, "counted_from": "the Fermi level", "reference_counted_from": "the Fermi level"}, "structure": {"cell": {"a": 3.484, "b": 20.298, "c": 4.972}, "sites": [["Ca", "4c", 0, 0.1217, 0.25], ["Ca", "4c", 0, 0.281, 0.25], ["In", "4c", 0, 0.4617, 0.25], ["N", "4c", 0, 0.6995, 0.25]], "relaxed_in": "r²SCAN", "starting_structure": "a measured one from the Crystallography Open Database"}, "ground_state": {"method": "r²SCAN", "program": "our DFT code", "energy_above_hull_meV_per_atom": 0, "magnetic_order": "none"}, "run_times": {"this_property": ["VASP, r²SCAN ground state with its core levels, 2 runs: 42 s (1 atom, 20×20×20 k-mesh) and 89 s (8 atoms, 560 k-points) on 16 vCPUs.", "VASP, r²SCAN ΔSCF core-level binding energy from a ground state and a core-hole run, 2 runs: 4.8 min (27 atoms, 75 k-points) and 15 min (48 atoms, 36 k-points) on 16 vCPUs (AMD EPYC).", "Together these used 6.0 vCPU-hours.", "Its runs, timed or not, include those on its reference."]}}